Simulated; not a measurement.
{"formula": "La2HfO5", "space_group": "C2/c", "property": "electric field gradients and quadrupole couplings", "method": {"name": "r²SCAN", "program": "dft", "known_error": "In our tests on 74 crystals, 83 quadrupole couplings of various elements lay typically 10% from the measured ones, and within 25% four times in five, though small ones can be far off."}, "notes": ["The gradients are for atoms at rest. Vzz is the tensor's principal value of largest size. A coupling is the size of eQVzz/h, for the isotope's tabulated quadrupole moment Q (Stone, IAEA, INDC(NDS)-0833, 2021). A site's number counts its element's sites in the structure's order.", "Spin–orbit coupling is left out, which can move the gradients at and beside Hf. In our tests it moved some heavy elements' by next to nothing, and Bi's in Bi₂Se₃ by over half.", "The remaining notes are on the crystal's structure and ground state.", "The gap in r²SCAN is typically 20 to 30% too narrow, by our tests."], "caution": "Some of these results are doubtful; see the notes after them.", "values": {"sites": {"La": {"Vzz_1e21_V_per_m2": 20.7, "asymmetry": 0.39, "Vzz_axis": "at 29° to its shortest bond (to O)", "isotope": "139La", "quadrupole_coupling_size_MHz": 103, "highest_NQR_line_MHz": 21.7}, "Hf": {"Vzz_1e21_V_per_m2": 27.5, "asymmetry": 0.54, "isotope": "177Hf", "quadrupole_coupling_size_MHz": 2240, "highest_NQR_line_MHz": 465}, "O1": {"Vzz_1e21_V_per_m2": 2.27, "asymmetry": 0.17, "isotope": "17O", "quadrupole_coupling_size_MHz": 1.41, "highest_NQR_line_MHz": 0.42}, "O2": {"Vzz_1e21_V_per_m2": 2.06, "asymmetry": 0.99, "isotope": "17O", "quadrupole_coupling_size_MHz": 1.27, "highest_NQR_line_MHz": 0.337}, "O3": {"Vzz_1e21_V_per_m2": 2.02, "asymmetry": 0.23, "isotope": "17O", "quadrupole_coupling_size_MHz": 1.25, "highest_NQR_line_MHz": 0.371}}}, "structure": {"cell": {"a": 11.718, "b": 5.624, "c": 7.889, "beta": 110.5}, "sites": [["La", "8f", 0.1712, 0.4739, 0.3325], ["Hf", "4a", 0, 0, 0], ["O", "4e", 0, 0.1319, 0.25], ["O", "8f", 0.1367, 0.2475, 0.0347], ["O", "8f", 0.1473, 0.2409, 0.6031]], "relaxed_in": "r²SCAN", "starting_structure": "a calculated one from the Alexandria database"}, "ground_state": {"method": "r²SCAN", "program": "dft", "energy_above_hull_meV_per_atom": 49, "magnetic_order": "none"}, "notes_on_the_results": {"notes": ["Where the asymmetry is near 1, Vzz's sign and axis say little.", "The remaining notes are on the crystal's structure and ground state.", "Another structure of this formula, one from the Materials Project in space group Pnma, lies 22 meV per atom below the crystal."]}, "run_times": {"this_property": ["r²SCAN single point with electric field gradients (16 atoms, 200 k-points): 11 s on 16 vCPUs (AMD EPYC)."]}}